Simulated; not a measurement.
{"formula": "La2SiO5", "space_group": "P2_1/c", "property": "point defect", "of": {"defect": "Zr on La's site", "site": ["La", "4e", 0.0106, 0.125, 0.233]}, "method": {"name": "r²SCAN supercell at one k-point, searched from several starting structures in PBEsol, corrected for its size, and set against HSE06's band edges", "program": "VASP 6.6.1, with our DFT code for the band edges and the permittivity, our DFT code for the search for higher spins, and pydefect 0.10.1 for the correction", "known_error": "Twenty donors' levels were 0.15 eV from measured ones on average, but the seven deeper than 0.1 eV were 0.4 off and the worst 1.4; formation energies were 0.5 eV off for Schottky and Frenkel pairs, nearly all in halides, and a like calculation of neutral oxygen vacancies was 0.8 eV off."}, "notes": ["The remaining notes are on the crystal's structure and ground state.", "The gap in r²SCAN is typically 20 to 30% too narrow, by our tests."], "caution": "The crystal's structure or ground state is in some doubt; see the notes after the results.", "values": {"host_band_gap_eV": 6.24, "stable_charges": [1, 0, -1, -2, -3], "transition_levels": [{"charges": "+1/0", "above_valence_band_eV": 5.26, "below_conduction_band_eV": 0.97}, {"charges": "0/-1", "above_valence_band_eV": 5.57, "below_conduction_band_eV": 0.66}, {"charges": "-1/-2", "above_valence_band_eV": 5.84, "below_conduction_band_eV": 0.39}, {"charges": "-2/-3", "above_valence_band_eV": 6.06, "below_conduction_band_eV": 0.18}], "formation_energy_with_fermi_level_at_valence_band_top_eV": {"+1": -3.21, "0": 2.05, "-1": 7.62, "-2": 13.47, "-3": 19.53}, "formation_energy_with_fermi_level_in_mid_gap_eV": -0.1, "growth_for_these_energies": {"favours_the_defect": "most", "chemical_potentials_from_elements_at_0_K_eV": {"Zr": -1.83, "La": -2.55}, "in_equilibrium_with": ["solid La₂Si₂O₇ from the Materials Project", "solid ZrSi from the Materials Project", "solid La₂Zr₂O₇ from the Materials Project"]}, "unpaired_electrons": {"+1": 0, "0": 1, "-1": null, "-2": 1, "-3": null}, "capture_of_a_carrier": {"charge_before": 0, "captures": "hole", "zero_phonon_line_eV": 5.26, "relaxation_energy_eV": 0.85, "mean_phonon_energy_meV": 51, "huang_rhys_factor": null, "classical_barrier_to_nonradiative_capture_eV": null, "emission_peak_if_radiative_eV": 4.41, "emission_width_at_300_K_eV": 0.57}}, "structure": {"cell": {"a": 9.307, "b": 7.591, "c": 7.023, "beta": 108.86}, "sites": [["La", "4e", 0.0106, 0.125, 0.233], ["La", "4e", 0.3895, 0.1566, 0.0947], ["Si", "4e", 0.299, 0.5755, 0.0421], ["O", "4e", 0.112, 0.1269, 0.9531], ["O", "4e", 0.1207, 0.6313, 0.9944], ["O", "4e", 0.2916, 0.0725, 0.3674], ["O", "4e", 0.3656, 0.0372, 0.7515], ["O", "4e", 0.4087, 0.7412, 0.0529]], "relaxed_in": "r²SCAN", "starting_structure": "a calculated one from the Materials Project"}, "ground_state": {"method": "r²SCAN", "program": "our DFT code", "energy_above_hull_meV_per_atom": 0, "magnetic_order": "none"}, "notes_on_the_results": {"notes": ["Charges from +1 to −3 were calculated, in a supercell of 64 atoms whose images lie 9.7 Å apart. There, at one mean-value k-point, away from Γ, VASP relaxed 21 defect structures with PBEsol, and then, with r²SCAN, the best at each charge that the defect held. A relaxation stops, often at its first step in the second functional, once it is predicted to gain under 4 meV more in the first or 8 meV in the second, and that gain is counted. One that runs out of steps may have up to 50 meV left. The size correction (after Kumagai and Oba) uses a static permittivity of 13.3 to 15.9 by axis. Of two sites it is on the one that is lowest at a charge of +1, by 1.02 eV in PBEsol. Its other charges were started only there, and on another site its levels may differ.", "Aligned by the mean electrostatic potential, HSE06's valence-band top lies 0.71 eV below r²SCAN's, and its conduction-band bottom 0.40 eV above r²SCAN's, whose gap is 5.13 eV with the supercell's settings. Unless it is said below, a deep level stays put while those edges move, so its depth changes by that edge's shift.", "At a charge of +1, it has 7 O at 2.06 to 2.61 Å, where La had 7 O at 2.39 to 2.64 Å. At a charge of 0, with one unpaired electron and 81% of the atoms' spin on three La and one Zr, it has 7 O at 2.01 to 2.75 Å, where La had 7 O at 2.39 to 2.64 Å, and lies 0.3 Å off the site. At a charge of −1, with two unpaired electrons and 46% of the atoms' spin on one Zr, it has 7 O at 2.02 to 2.78 Å, where La had 7 O at 2.39 to 2.64 Å. At a charge of −2, with one unpaired electron and 52% of the atoms' spin on one Zr, it has 6 O at 1.99 to 2.50 Å, where La had 7 O at 2.39 to 2.64 Å, and lies 0.3 Å off the site. At a charge of −3, with two unpaired electrons and 68% of the atoms' spin on one Zr, it has 4 O at 2.19 to 2.35 Å, where La had 7 O at 2.39 to 2.64 Å, and lies 0.6 Å off the site.", "Where a closed shell's last filled and first empty orbitals lay close in energy and were at least partly localised, our DFT code relaxed it in r²SCAN both without spin and as a triplet. For the charge of −1, where they lay 0.57 eV apart, the triplet was then relaxed in VASP too, and there it lies 0.03 eV lower than the closed shell, and so takes its place. So the spin at −1 is unsure in r²SCAN. For the charge of −3, where they lay 0.47 eV apart, the triplet was then relaxed in VASP too, and there it lies 0.32 eV lower than the closed shell, and so takes its place. The same test on that triplet gave a quintet, which was then relaxed in VASP too, and there it lies 0.25 eV higher than the triplet once the spread carriers have moved with the band edges (0.15 eV lower before). So the spin at −3 is unsure in r²SCAN. No state with opposed spins and no net moment was sought.", "At a charge of 0 the defect can capture a hole from the valence-band top, which frees 5.26 eV. The atoms then move, by 3.0 amu^½ Å in mass-weighted distance, and give 0.85 eV to phonons, so the emission peaks at 4.41 eV. Of that relaxation, 0.33 eV is the correction for the cell's size, mostly for the ions' polarisation beyond it. The motion and its forces are only those within the cell. By the forces that set off that motion, the phonons' mean energy is 51 meV. That makes the band 0.49 eV wide at half its height in the cold, and 0.57 eV at 300 K. The classical barrier to capture and the Huang–Rhys factor are too sensitive to the small forces that were left on the initial structure to be given. Any error in HSE06's gap passes into these energies. Stiff modes rule the phonons' mean energy, so a Huang–Rhys factor made from it would be a lower bound. The hole is taken from its band's edge, though by this method it first traps itself in this crystal, by 0.65 eV, which would lower the zero-phonon line by as much. In our tests in GaN, this method's emission peaks were 0.15 to 0.9 eV too low.", "Where Zr has a partly filled d or f shell, its levels are less sure, since r²SCAN misplaces such a shell. Much of the conduction-band bottom lies on La, whose 4f levels r²SCAN misplaces, so the defect's levels are less sure than usual. That near the conduction-band bottom, and at so high a charge, (−2/−3) may not lie in the gap at all, given the error of the correction for the cell's size.", "O₂ is taken as no richer than at 1000 K and 1 bar, and all else is at 0 K. With the Fermi level less than 3.21 eV above the valence-band top its energy is below zero, so it would form until it had pushed the Fermi level back.", "The level (−1/−2) lies inside r²SCAN's own conduction band, and would leave the gap if it moved with that edge to HSE06's. The level (−2/−3) lies inside r²SCAN's own conduction band, and would leave the gap if it moved with that edge to HSE06's. The charge −2 is stable by only 0.11 eV, which is within this method's error, so it may not be stable at all. Each charge's spin was chosen in PBEsol, unless a triplet was run as above, and at a k-point that splits degenerate levels, so a higher one may be the true one. Places off the site weren't searched at a charge of +1, and so small an ion may lie lower at one. Only the nearest neighbours are listed, so longer bonds may be left out. HSE06 often makes so wide a gap too narrow, by a few tenths of an eV or, in the widest, by over 2 eV, so levels may lie further from one edge or both than is given, and one just inside the true gap may be missed. The edges' error also passes into the formation energies of charged states, and of those with a shallow or localised carrier.", "The remaining notes are on the crystal's structure and ground state.", "Learned potentials relaxed some other structures of this formula and put them higher, and DFT didn't calculate them, so one may still be lower."]}, "run_times": {"this_property": ["Our DFT code, r²SCAN single point (32 atoms, 24 k-points): 11 s on 4 vCPUs (AMD EPYC).", "Our DFT code, HSE06 single point with band energies (32 atoms, 12 k-points, bands at 4 k-points): 3.3 min on 16 vCPUs (AMD EPYC).", "Our DFT code, r²SCAN single point with band energies (32 atoms, 54 k-points, bands at 4 k-points): 13 s on 16 vCPUs (Intel Xeon).", "Our DFT code, r²SCAN DFPT Γ-point phonons, permittivity and Born charges with their ground state (32 atoms, 24 k-points, further k-points of its own for the field's response): 65 s on 16 vCPUs (AMD EPYC).", "pydefect, finite-size charge corrections, 30 runs: 2 to 4 s each on 4 vCPUs, summing to 78 s.", "Our DFT code, r²SCAN relaxation of a supercell's atoms, to compare its spins, 6 runs (64 atoms, 1 k-point): from 60 s (2 steps) to 17 min (spin-polarised, 9 steps) on 4 vCPUs (Intel Xeon), summing to 40 min.", "Its runs, timed or not, include those on the perfect crystal, and any on an element, but not those behind its hull of competing phases."]}}